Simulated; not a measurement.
{"formula": "Zn3GaAlSe6", "space_group": "R3", "property": "effective masses", "method": {"name": "r²SCAN without spin–orbit coupling or phonons, as the bare bands' conductivity masses, averaged over each edge's carriers at 300 K", "program": "The DFT code and BoltzTraP2 26.3.1", "known_error": "In our tests against HSE06 with spin–orbit coupling, r²SCAN's mean masses were 8% off for the electrons of 12 semiconductors and 13% off for the holes of nine, which were mostly too light."}, "notes": ["A carrier's mass is the harmonic mean over directions.", "The distance to the next band is the least at one k-point, among the states within 0.1 eV of the edge.", "Coordinates of k are in the reciprocal axes of the conventional cell.", "The remaining notes are on the crystal's structure and ground state.", "The gap in r²SCAN is typically 20 to 30% too narrow, by our tests."], "structure": {"cell": {"a": 6.867, "c": 19.354}, "sites": [["Zn", "9b", 0.0057, 0.3154, 0], ["Ga", "3a", 0, 0, 0.1647], ["Al", "3a", 0, 0, 0.5006], ["Se", "3a", 0, 0, 0.2907], ["Se", "3a", 0, 0, 0.6261], ["Se", "3a", 0, 0, 0.9478], ["Se", "9b", 0.0005, 0.3363, 0.127]], "relaxed_in": "r²SCAN", "starting_structure": "a calculated one, made by putting other elements into a structure from the Materials Project or the Crystallography Open Database and relaxing it with the learned potential PET-OMat"}, "values": {"electron_mass_mₑ": 0.19, "electron_masses_by_direction_mₑ": {"in the ab plane": 0.22, "along c": 0.16}, "electron_density_of_states_mass_mₑ": 0.19, "effective_density_of_conduction_states_at_300_K_per_cm3": 2e+18, "conduction_bottom_at": "Γ", "distance_to_the_next_conduction_band_eV": 0.69, "hole_mass_mₑ": 1.1, "hole_masses_by_direction_mₑ": {"in the ab plane": 3.3, "along c": 0.46}, "hole_density_of_states_mass_mₑ": 2.9, "effective_density_of_valence_states_at_300_K_per_cm3": 1.2e+20, "valence_top_at": "near k = (0.02, 0.11, 0)", "distance_to_the_next_valence_band_eV": 0.02}, "ground_state": {"method": "r²SCAN", "program": "dft", "energy_above_hull_meV_per_atom": 22, "magnetic_order": "none"}, "run_times": {"this_property": ["r²SCAN single point with band energies, 2 runs (11 atoms, 50 k-points): 13 s (bands at 1 k-point) and 27 s (bands at 40 k-points) on 4 vCPUs (AMD EPYC).", "r²SCAN single point with band energies, 5 runs (11 atoms, 50 k-points): from 15 s (bands at 113 k-points) to 35 s (bands at 320 k-points) on 16 vCPUs (AMD EPYC), summing to 2.1 min.", "BoltzTraP2, band interpolation and Boltzmann transport (11 atoms, 4 bands, 555 irreducible k-points): 23 s on 4 vCPUs (AMD EPYC).", "Together these used 38 vCPU-minutes."]}}